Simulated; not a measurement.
{"formula": "SrYCu2", "space_group": "Amm2", "property": "orbital make-up of the electronic states", "method": {"name": "r²SCAN, with Löwdin's projections of the states", "program": "our DFT code", "known_error": "In our tests on 61 crystals, our DFT code and VASP agreed within 0.05 eV on a centre and 1 point on a share nine times in ten, but another choice of orbitals often changes a share by 10 to 60% of itself, and typically moves a centre by 0.1 eV, or by 0.3 for an early metal's d and 0.7 for a metal's p."}, "notes": ["Our DFT code projects the states on free atoms' orbitals, made orthogonal by Löwdin's method, and our own script averages over energy, so counts and shares are approximate.", "A shell's centre is the mean energy of the middle 80% of its filled states, over all its element's atoms, and its marks are the means around their 10% and 90% points. Its count includes its share of the bonds, so a formally empty shell has one too.", "Energies are from the Fermi level, and states are counted down to −12 eV, or −17 for Y 4d. A shell may have gaps between its marks, so its centre is a mean and needn't be a level. Weight in a distant band can pull a mark far out, and the centre too.", "Densities of states are of both spins, and are converged to about 5%, except beside narrow peaks and in dips. Those at the Fermi level are averaged over about 0.1 eV, so beside a steep edge they take in its tail.", "The rest of the states lies in shells that aren't named, such as most elements' outer s, or in no orbital, as between the atoms. Most metals' empty p shells aren't projected on, so their neighbours' counts and shares take in part of that weight.", "The empty d shell of Sr is projected on for the shares, and not for the counts.", "The d shells of Sr and Y are wide enough to take in part of the neighbours' states, so their weight in the filled states and at the Fermi level can be too high."], "values": {"filled_shells": {"Y 4d": {"electrons_per_atom": 2.2, "centre_eV": -1.71, "lower_mark_eV": -4.0, "upper_mark_eV": -0.1}, "Cu 3d": {"electrons_per_atom": 9.8, "centre_eV": -3.18, "lower_mark_eV": -3.7, "upper_mark_eV": -2.5}}, "states_at_the_fermi_level_per_eV_per_atom": 0.73, "mean_states_per_eV_per_atom_in_ranges_from_the_fermi_level": {"−1.5 to 0 eV": 0.49, "−0.3 to 0 eV": 0.77, "0 to 0.3 eV": 0.59, "0 to 1.5 eV": 0.97}, "shares_at_the_fermi_level_percent": {"Y 4d": 45, "Sr 4d": 22, "Cu 3d": 5, "the rest": 27}, "states_at_the_fermi_level_per_eV_per_atom_of_its_element": {"Sr 4d": 0.65, "Y 4d": 1.33, "Cu 3d": 0.07}}, "structure": {"cell": {"a": 4.212, "b": 3.948, "c": 12.134}, "sites": [["Sr", "2a", 0, 0, 0], ["Y", "2b", 0.5, 0, 0.2739], ["Cu", "2a", 0, 0, 0.7152], ["Cu", "2b", 0.5, 0, 0.6026]], "relaxed_in": "r²SCAN", "starting_structure": "a calculated one from the Alexandria database"}, "ground_state": {"method": "r²SCAN", "program": "our DFT code", "energy_above_hull_meV_per_atom": 131, "magnetic_order": "none"}, "notes_on_the_results": {"notes": ["Within 1.5 eV of the Fermi level the density of states, per eV and atom and averaged over about 0.1 eV, is highest (1.53) at +0.55 eV. It stays above half of that from +0.28 to +1.33 eV. Within 1.5 eV of the Fermi level it is lowest (0.18) at the lower end of that range."]}, "run_times": {"this_property": ["Our DFT code, r²SCAN single point with density of states, 2 runs (4 atoms, 900 k-points, 5,184-point k-mesh for the density of states): 20 to 51 s each on 16 vCPUs.", "Of these, the runs added for the analysis of the shells (methods run: r²SCAN) used 14 vCPU-minutes.", "Of these, the runs added for the analysis of the Fermi level (methods run: r²SCAN) used 5.3 vCPU-minutes.", "A calculation may also rest on runs that weren't added for it."]}}